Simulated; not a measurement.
{"formula": "Mg4Pd15Bi", "space_group": "P4/mmm", "property": "Bader charges", "method": {"name": "r²SCAN, with Bader's analysis of the density", "program": "our DFT code", "known_error": "In our tests on over 100 crystals, our DFT code's and VASP's mean charges of an element differed by 0.01 e in the median, and by about 0.3 e at most, in perchlorates, where our DFT code's match a calculation with all the electrons."}, "notes": ["Sites are numbered by element in the order of the structure's list, and are given only where an element's atoms differ by 0.05 e or more.", "A Bader charge is not an oxidation state: in a salt it's usually smaller, and in an alloy it also counts how the atoms share the space.", "Our own script averages the atoms' charges, and gives any maximum of the density on a bond between two like atoms of a non-metal or metalloid to those atoms.", "Electrons between the atoms, as in an electride, count as an atom's unless the density has a maximum there.", "The values leave out spin–orbit coupling."], "structure": {"cell": {"a": 3.98, "c": 19.684}, "sites": [["Mg", "2g", 0, 0, 0.2066], ["Mg", "2g", 0, 0, 0.4017], ["Pd", "1c", 0.5, 0.5, 0], ["Pd", "2e", 0, 0.5, 0.5], ["Pd", "2h", 0.5, 0.5, 0.206], ["Pd", "2h", 0.5, 0.5, 0.4026], ["Pd", "4i", 0, 0.5, 0.1074], ["Pd", "4i", 0, 0.5, 0.3045], ["Bi", "1a", 0, 0, 0]], "relaxed_in": "r²SCAN", "starting_structure": "a calculated one from the Alexandria database"}, "values": {"mean_charges_e": {"Mg": 1.62, "Pd": -0.48, "Bi": 0.73}, "charges_of_unlike_sites_e": {"Pd1": -0.27, "Pd2": -0.55, "Pd3": -0.51, "Pd4": -0.5, "Pd5": -0.39, "Pd6": -0.56}, "mean_basin_volumes_Å3": {"Mg": 5.4, "Pd": 18.1, "Bi": 18.1}}, "ground_state": {"method": "r²SCAN", "program": "our DFT code", "energy_above_hull_meV_per_atom": 10, "magnetic_order": "none"}, "run_times": {"this_property": ["Our DFT code, r²SCAN single point with Bader charges (20 atoms, 676 k-points): 25 s on 16 vCPUs (AMD EPYC)."]}}